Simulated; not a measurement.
{"formula": "Sc6Se5S", "space_group": "C2/m", "property": "orbital make-up of the electronic states", "method": {"name": "r²SCAN, with Löwdin's projections of the states", "program": "our DFT code", "known_error": "In our tests on 61 crystals, our DFT code and VASP agreed within 0.05 eV on a centre and 1 point on a share nine times in ten, but another choice of orbitals often changes a share by 10 to 60% of itself, and typically moves a centre by 0.1 eV, or by 0.3 for an early metal's d and 0.7 for a metal's p."}, "notes": ["Our DFT code projects the states on free atoms' orbitals, made orthogonal by Löwdin's method, and our own script averages over energy, so counts and shares are approximate.", "A shell's centre is the mean energy of the middle 80% of its filled states, over all its element's atoms, and its marks are the means around their 10% and 90% points. Its count includes its share of the bonds, so a formally empty shell has one too.", "Energies are from the Fermi level, and states are counted down to −17 eV. A shell may have gaps between its marks, so its centre is a mean and needn't be a level. Weight in a distant band can pull a mark far out, and the centre too.", "Densities of states are of both spins, and are converged to about 5%, except beside narrow peaks and in dips. Those at the Fermi level are averaged over about 0.1 eV, so beside a steep edge they take in its tail.", "The rest of the states lies in shells that aren't named, such as most elements' outer s, or in no orbital, as between the atoms. Most metals' empty p shells aren't projected on, so their neighbours' counts and shares take in part of that weight.", "The d shell of Sc is wide enough to take in part of the neighbours' states, so its weight in the filled states and at the Fermi level can be too high.", "These states are calculated without spin–orbit coupling, which would split Se 4p."], "values": {"filled_shells": {"Sc 3d": {"electrons_per_atom": 2.0, "centre_eV": -3.13, "lower_mark_eV": null, "upper_mark_eV": -0.3}, "Se 4p": {"electrons_per_atom": 4.8, "centre_eV": -4.9, "lower_mark_eV": -6.4, "upper_mark_eV": -3.7}, "S 3p": {"electrons_per_atom": 4.5, "centre_eV": -6.04, "lower_mark_eV": -6.9, "upper_mark_eV": -4.9}}, "states_at_the_fermi_level_per_eV_per_atom": 0.12, "mean_states_per_eV_per_atom_in_ranges_from_the_fermi_level": {"−1.5 to 0 eV": 0.33, "−0.3 to 0 eV": 0.34, "0 to 0.3 eV": 0.15, "0 to 1.5 eV": 0.93}, "shares_at_the_fermi_level_percent": {"Sc 3d": 87, "Se 4p": 5, "the rest": 7}, "states_at_the_fermi_level_per_eV_per_atom_of_its_element": {"Sc 3d": 0.22, "Se 4p": 0.016, "S 3p": 0.006}}, "structure": {"cell": {"a": 6.66, "b": 11.541, "c": 6.645, "beta": 109.28}, "sites": [["Sc", "4i", 0.2768, 0, 0.7315], ["Sc", "8j", 0.2259, 0.3499, 0.729], ["Se", "2a", 0, 0, 0], ["Se", "4g", 0, 0.3277, 0], ["Se", "4h", 0, 0.166, 0.5], ["S", "2d", 0, 0.5, 0.5]], "relaxed_in": "r²SCAN", "starting_structure": "a calculated one from the Alexandria database"}, "ground_state": {"method": "r²SCAN", "program": "our DFT code", "energy_above_hull_meV_per_atom": 14, "magnetic_order": "none"}, "notes_on_the_results": {"notes": ["Part of Sc 3d lies far down, among the s bands, which pull its lower mark down to −9.0 eV, so that isn't given as a value.", "Within 1.5 eV of the Fermi level the density of states, per eV and atom and averaged over about 0.1 eV, is highest (1.78) at the upper end of that range. Within 1.5 eV of the Fermi level it is lowest (0.087) at the lower end of that range."]}, "run_times": {"this_property": ["Our DFT code, r²SCAN single point with density of states (12 atoms, 294 k-points, 1,584-point k-mesh for the density of states): 53 s on 16 vCPUs (AMD EPYC)."]}}